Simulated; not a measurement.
{"formula": "AgZnCo2F8", "space_group": "Cmmm", "property": "refractive index and optical absorption", "method": {"name": "r²SCAN+U by independent particles, moved to HSE06's gap, without excitons, local fields, phonons or spin–orbit coupling", "program": "dft", "known_error": "We have no test on magnets, and in our tests on 54 other crystals with direct gaps over 1.2 eV, it missed the refractive index measured below the gap by 3% on average."}, "notes": ["HSE06 can hold up moments and open a false gap in a compound that is really a metal, as many with one d electron or a mixed valence are.", "The onsets share the error of HSE06's gap. In our tests on 44 magnetic insulators of 3d metals, HSE06 missed the measured gap, mostly an edge of absorption, by 0.7 eV on average, and was usually too wide.", "The remaining notes are on the crystal's structure and ground state.", "r²SCAN+U can choose the wrong magnetic order, or give one to a crystal that really has none."], "caution": "Some of these results are doubtful; see the notes after them.", "values": {"refractive_index_at_long_wavelengths": 1.92, "electronic_permittivity": 3.7, "refractive_index_at_589_nm": 1.72, "refractive_index_at_589_nm_by_polarisation": {"along a": 1.35, "along b": 2.35, "along c": 1.29}, "birefringence_at_long_wavelengths": 0.199, "birefringence_at_589_nm": 1.065, "abbe_number": null, "onset_of_direct_absorption_at_1_per_μm_eV": 1.25, "onset_above_band_gap_eV": 0.04, "onset_of_direct_absorption_at_10_per_μm_eV": 1.37, "efficiency_of_an_ideal_solar_cell_0.5_μm_thick_by_direct_absorption_percent": 31.4}, "structure": {"cell": {"a": 6.71, "b": 6.651, "c": 6.611}, "sites": [["Ag", "2a", 0, 0, 0], ["Zn", "2d", 0, 0, 0.5], ["Co", "4l", 0, 0.5, 0.2594], ["F", "4i", 0, 0.3155, 0], ["F", "4j", 0, 0.3037, 0.5], ["F", "8o", 0.206, 0, 0.2743]], "relaxed_in": "r²SCAN+U (U = 2.3 eV on Co)", "starting_structure": "a calculated one from the Alexandria database"}, "ground_state": {"method": "r²SCAN+U", "program": "dft", "energy_above_hull_meV_per_atom": 30, "magnetic_order": "antiferromagnetic"}, "notes_on_the_results": {"notes": ["Every transition is moved up by 0.90 eV, which makes the least direct gap 1.25 eV, as in HSE06. The band gap in HSE06 is 1.21 eV, and without phonons nothing is absorbed between the two.", "The transition across r²SCAN+U's least direct gap is forbidden or nearly so: its Kane energy 2|p|²/m is under 0.01 eV. No transition at that point up to 3.0 eV higher has a mean Kane energy of 1 eV.", "Some polarisation reaches 1 per μm at 1.25 eV, and at 1.34 eV all of them do, a spread of 0.10 eV. By axis, it is first reached at 1.32 eV along a, 1.34 eV along b and 1.25 eV along c.", "Up to 8 eV, the mean ε₂, smoothed, has 5 peaks, of which the lowest in energy and the most prominent are 4.4 at 1.4 eV, 1.7 at 2.1 eV, 0.60 at 3.6 eV and 0.89 at 5.4 eV.", "Light of 589 nm lies above the direct gap, so the index there is the real part of a complex one, which we haven't tested and which can change fast with the wavelength. The mean index doesn't rise from 656 nm to 486, where it is 1.55 and 1.28, so it has no Abbe number.", "Sunlight (AM1.5G) offers 39.6 mA/cm² above the band gap of 1.21 eV, of which a film 500 nm thick on a mirror, with no reflection at its front, absorbs 37.4. With only the radiative loss of a perfect absorber with that gap, a film's efficiency would be 31.4%. That is as uncertain as the absorption near the edge.", "The shift exceeds the gap that it corrects, so the strength of the absorption near the edge is uncertain. Where that absorption is strong, the index is uncertain too, even at long wavelengths. In a magnet one shift for all transitions is crude, and those within an ion's own shell, which colour many such crystals, are missing. Its magnetic order, with its orbitals, has less symmetry than the given structure, and so adds to any difference between polarisations. Domains, or warmth, would average that part out.", "The order of its spins splits polarisations that the given structure makes alike, so the spread of the onsets is unsure, and the birefringence may owe something to that order.", "The remaining notes are on the crystal's structure and ground state.", "In its magnetic order, a distortion shifts atoms by up to 0.01 Å, which is averaged out in the structure that is given.", "The crystal has moments on Ag, which has no U, and in our tests on such compounds the gap in r²SCAN+U was typically a third of HSE06's."]}, "run_times": {"this_property": ["HSE06 single point with band energies (24 atoms, 30 k-points, bands at 10 k-points, spin-polarised): 2.5 min on 16 vCPUs (AMD EPYC).", "r²SCAN+U single point with independent-particle optics, 2 runs (24 atoms, 120 k-points, spin-polarised): 2.1 min (1 k-point for the optics, 48 empty bands) and 47 min (87 empty bands) on 16 vCPUs (AMD EPYC).", "Together these used 14 vCPU-hours."]}}